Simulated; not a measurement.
{"formula": "Li3BO3", "space_group": "P2_1/c", "property": "relaxed structure and ground state", "method": {"name": "PBE0", "program": "dft", "in_general": "The crystal is relaxed with density functional theory in a plane-wave PAW code, using PBE0, a hybrid functional with a quarter of exact exchange, with spin. DFT starts from a learned potential's guess (PET-MAD or PET-OMat) where that lies near the starting structure, and from the starting structure too where the guess goes far. A few collinear magnetic orders are tried wherever a moment survives, and the relaxation keeps the starting symmetry unless such an order lowers it. All this is at 0 K, for perfectly ordered crystals, without zero-point energy, spin–orbit coupling, a Hubbard U or long-range dispersion forces. Here r²SCAN relaxes each crystal first and searches its magnetic orders. PBE0 then relaxes it again on a coarser k-mesh, and its energy is corrected to the usual mesh by the change that r²SCAN shows between the two. In HSE06, where we tested it, that leaves an error of about 2 meV per atom in an insulator, and up to 20 in a metal. Where both functionals give a crystal no moments and a gap of over 0.15 eV, and r²SCAN shows that the coarser mesh displaces its structure, that is corrected in the same way."}, "values": {"volume_Å3_per_atom": 8.62, "density_g_per_cm3": 2.19, "formation_energy_eV_per_atom": -2.344, "band_gap_eV": 7.98, "least_direct_gap_eV": 7.98, "magnetic_order": "none"}, "structure": {"cell": {"a": 3.252, "b": 9.129, "c": 8.287, "beta": 101.28}, "sites": [["Li", "4e", 0.0097, 0.2312, 0.4832], ["Li", "4e", 0.2246, 0.0233, 0.8878], ["Li", "4e", 0.407, 0.5727, 0.8672], ["B", "4e", 0.302, 0.1864, 0.2455], ["O", "4e", 0.1395, 0.1732, 0.7206], ["O", "4e", 0.2711, 0.0936, 0.1122], ["O", "4e", 0.4713, 0.1379, 0.4009]], "relaxed_in": "PBE0", "starting_structure": "a measured one from the Crystallography Open Database", "before_relaxation": {"space_group": "P2_1/c", "cell": {"a": 3.265, "b": 9.18, "c": 8.316, "beta": 101.05}, "sites": [["Li", "4e", 0.0066, 0.233, 0.4825], ["Li", "4e", 0.229, 0.0229, 0.887], ["Li", "4e", 0.4068, 0.5712, 0.8669], ["B", "4e", 0.302, 0.1859, 0.246], ["O", "4e", 0.1388, 0.1751, 0.7218], ["O", "4e", 0.2755, 0.0936, 0.1138], ["O", "4e", 0.4744, 0.1388, 0.4004]]}}, "measured": ["Measured at an unlisted temperature: a = 3.265 Å, b = 9.180 Å, c = 8.316 Å and β = 101.05° (Stewner, Acta Crystallographica B 27, 904, 1971; COD 2106065). The relaxed volume is 1.4% smaller. In the measured cell, the relaxed fractional coordinates put every atom within 0.02 Å of its measured place."], "notes_on_the_results": {"notes": ["Relaxed Li₃BO₃: space group P2_1/c, 28 atoms in the primitive cell, 8.62 Å³ per atom, 2.19 g/cm³", "Neighbours: Li1 has 5 O (4 at 1.95 to 2.02 and 1 at 2.46 Å). Li2 has 4 O (2 at 1.93, 1 at 1.94 and 1 at 1.96 Å) [LiO₄ tetrahedron, angles 95 to 115°]. Li3 has 4 O at 1.95 to 2.01 Å [LiO₄, with angles of 99 to 124°; 1 more O at 2.57 Å]. B has 3 O (1 at 1.37, 1 at 1.38 and 1 at 1.39 Å). O1 has 1 B at 1.39 Å and 5 Li (4 at 1.93 to 2.01 and 1 at 2.46 Å). O2 and O3 have 1 B at 1.37 to 1.38 Å and 4 Li at 1.93 to 2.02 Å. The shortest Li–B distance is 2.32 Å and Li–Li 2.35 Å.", "Formation energy: −2.344 eV per atom, from bcc Li (space group Im-3m), α-rhombohedral B (space group R-3m) and O₂ molecules.", "Magnetism: no moments.", "r²SCAN had relaxed the crystal to 8.59 Å³ per atom.", "Band gap (PBE0): 7.98 eV, direct, at Γ. On this structure r²SCAN's gap is 6.10 eV, and direct."]}, "run_times": {"this_calculation": ["The learned potential PET-MAD, first guess at the structure, which DFT may not use (28 atoms): 15 s on 4 vCPUs (Intel Xeon).", "r²SCAN single point, 3 runs (28 atoms): from 4 s (48 k-points, spin-polarised) to 14 s (180 k-points) on 16 vCPUs, summing to 23 s.", "r²SCAN single point (28 atoms, 20 k-points): 11 s on 4 vCPUs (Intel Xeon).", "r²SCAN relaxation (28 atoms, 48 k-points, 5 steps): 10 s on 16 vCPUs (AMD EPYC).", "PBE0 relaxation (28 atoms, 20 k-points, 5 steps): 67 s on 16 vCPUs (Intel Xeon).", "r²SCAN single point with band energies, 2 runs (28 atoms, 48 k-points): 6 s (bands at 15 k-points) and 11 s (bands at 106 k-points) on 16 vCPUs (AMD EPYC).", "PBE0 single point (28 atoms, 20 k-points): 16 s on 16 vCPUs (AMD EPYC).", "Together these used 37 vCPU-minutes."]}}